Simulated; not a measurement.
{"formula": "KLi2Sb3S6", "space_group": "C2/m", "property": "refractive index and optical absorption", "method": {"name": "r²SCAN by independent particles, moved to HSE06's gap, without excitons, local fields, phonons or spin–orbit coupling", "program": "dft", "known_error": "In our tests on 54 crystals with direct gaps over 1.2 eV, it missed the refractive index measured below the gap by 3% on average, while Abbe numbers were about a quarter too high, and absorption near the edge was often only half the measured."}, "notes": ["If p, d or f levels of Sb form a band edge, spin–orbit coupling mixes them, which can brighten a weak or forbidden transition, though not one that parity forbids, and can shrink the spread between polarisations.", "The onsets share the error of HSE06's gap. In our tests on 150 semiconductors to which it gave 1 to 4 eV, HSE06 missed the measured gap by 0.3 eV on average, and was up to about 1 eV too narrow in ionic ones.", "Coordinates of k are in the reciprocal axes of the conventional cell."], "caution": "Some of these results are doubtful; see the notes after them.", "values": {"refractive_index_at_long_wavelengths": 2.91, "electronic_permittivity": 8.47, "refractive_index_at_589_nm": 3.38, "refractive_index_at_589_nm_by_polarisation": {"at 28° from a": 2.99, "along b": 3.49, "at 39° from c": 3.64}, "birefringence_at_long_wavelengths": 0.356, "birefringence_at_589_nm": 0.651, "abbe_number": null, "onset_of_direct_absorption_at_1_per_μm_eV": 1.92, "onset_above_band_gap_eV": 0.78, "onset_of_direct_absorption_at_10_per_μm_eV": 2.36, "direct_absorption_at_589_nm_per_μm": 2.3, "efficiency_of_an_ideal_solar_cell_0.5_μm_thick_by_direct_absorption_percent": 15.8}, "structure": {"cell": {"a": 17.153, "b": 3.937, "c": 8.444, "beta": 100.51}, "sites": [["K", "2a", 0, 0, 0], ["Li", "4i", 0.3331, 0, 0.7078], ["Sb", "2c", 0, 0, 0.5], ["Sb", "4i", 0.3309, 0, 0.1697], ["S", "4i", 0.1675, 0, 0.6236], ["S", "4i", 0.186, 0, 0.1159], ["S", "4i", 0.4752, 0, 0.7081]], "relaxed_in": "r²SCAN", "starting_structure": "a calculated one from the Alexandria database"}, "ground_state": {"method": "r²SCAN", "program": "dft", "energy_above_hull_meV_per_atom": 70, "magnetic_order": "none"}, "notes_on_the_results": {"notes": ["Every transition is moved up by 0.39 eV, which makes the least direct gap 1.57 eV, as in HSE06. The band gap in HSE06 is 1.14 eV, and without phonons nothing is absorbed between the two.", "The transition across r²SCAN's least direct gap, at the zone-boundary point k = (1, 0, −0.5), is weak: its Kane energy 2|p|²/m is 0.38 eV, as a mean over polarisations. The first transition at that point whose mean Kane energy is 1 eV or more lies 0.91 eV higher.", "Direct absorption that is under 1 per μm, but can still matter in a thick piece, begins at the least direct gap of 1.57 eV.", "Some polarisation reaches 1 per μm at 1.58 eV, and at 2.18 eV all of them do, a spread of 0.60 eV. The first polarisation lies at 7° from c and the last at 29° from c, 36° apart. In between, the strongest absorption falls back to 1.2 per μm, at 1.92 eV.", "Up to 9 eV, the mean ε₂, smoothed by 0.1 eV, has a peak of 15 at 4.4 eV.", "Light of 589 nm lies above the direct gap, so the index there is the real part of a complex one, which we haven't tested and which can change fast with the wavelength. The mean index rises by 0.2902 from 656 to 486 nm, for an Abbe number of 8.2, which doesn't count, since the crystal absorbs at or near those wavelengths.", "Sunlight (AM1.5G) offers 43.0 mA/cm² above the band gap of 1.14 eV, of which a film 500 nm thick on a mirror, with no reflection at its front, absorbs 20.8 by direct transitions. With only the radiative loss of a perfect absorber with that gap, a film's efficiency would be 15.8%. With so indirect a gap a real film also absorbs with a phonon's help, as silicon does, and could be far more efficient.", "Spin–orbit coupling, which is left out, narrows the least direct gap by 0.05 eV, and may move the onsets by as much.", "The remaining notes are on the crystal's structure and ground state.", "Without spin–orbit coupling, a narrow gap in r²SCAN of a compound of Sb, Te, Hg or Tl can be too wide as well as too narrow."]}, "run_times": {"this_property": ["HSE06 single point with band energies (12 atoms, 80 k-points, bands at 5 k-points): 34 s on 16 vCPUs (Intel Xeon).", "r²SCAN single point with independent-particle optics (12 atoms, 120 k-points, 101 bands, k·p interpolation between the k-points): 91 s on 4 vCPUs (Intel Xeon).", "r²SCAN single point with independent-particle optics (12 atoms, 120 k-points, 1 k-point for the optics, 18 empty bands): 28 s on 4 vCPUs (Intel Xeon).", "Together these used 17 vCPU-minutes."]}}